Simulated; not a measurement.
{"formula": "Sc11Nb3O24", "space_group": "P1", "property": "refractive index and optical absorption", "method": {"name": "r²SCAN by independent particles, moved to HSE06's gap, without excitons, local fields, phonons or spin–orbit coupling", "program": "dft", "known_error": "In our tests on 54 crystals with direct gaps over 1.2 eV, it missed the refractive index measured below the gap by 3% on average, while Abbe numbers were about a quarter too high, and absorption near the edge was often only half the measured."}, "notes": ["The onsets share the error of HSE06's gap. In our tests on 35 oxides of early transition metals to which it gave over 4 eV, HSE06's gap was always wider than the measured one, mostly an edge of absorption, by 1.0 eV on average.", "The remaining notes are on the crystal's structure and ground state.", "In a wide-gap oxide of Ti, V, Nb, Ta, Mo or W, the gap in r²SCAN is typically 0 to 15% below the measured edge of absorption, by our tests."], "values": {"refractive_index_at_long_wavelengths": 2.12, "electronic_permittivity": 4.5, "refractive_index_at_589_nm": 2.17, "refractive_index_at_589_nm_by_polarisation": {"at 27° from c": 2.14, "at 44° from b": 2.19, "at 33° from a": 2.19}, "birefringence_at_long_wavelengths": 0.05, "birefringence_at_589_nm": 0.055, "abbe_number": 32, "onset_of_direct_absorption_at_1_per_μm_eV": 4.91, "onset_above_band_gap_eV": 0.11, "onset_of_direct_absorption_at_10_per_μm_eV": 5.15, "direct_absorption_at_589_nm_per_μm": 0, "efficiency_of_an_ideal_solar_cell_0.5_μm_thick_by_direct_absorption_percent": 0.0}, "structure": {"cell": {"a": 7.866, "b": 7.887, "c": 7.921, "alpha": 71.33, "beta": 72.25, "gamma": 72.31}, "sites": [["Sc", "1a", 0, 0, 0], ["Sc", "1a", 0.02, 0.7955, 0.6767], ["Sc", "1a", 0.1776, 0.3567, 0.8835], ["Sc", "1a", 0.2123, 0.1602, 0.5556], ["Sc", "1a", 0.3159, 0.971, 0.2177], ["Sc", "1a", 0.4994, 0.4954, 0.4864], ["Sc", "1a", 0.5347, 0.2833, 0.176], ["Sc", "1a", 0.6789, 0.8613, 0.3817], ["Sc", "1a", 0.7099, 0.6495, 0.0634], ["Sc", "1a", 0.8231, 0.4649, 0.7112], ["Sc", "1a", 0.8914, 0.1789, 0.3511], ["Nb", "1a", 0.0995, 0.5815, 0.2858], ["Nb", "1a", 0.3928, 0.6759, 0.8419], ["Nb", "1a", 0.6062, 0.0791, 0.7762], ["O", "1a", 0.0194, 0.2416, 0.7842], ["O", "1a", 0.0208, 0.3498, 0.4033], ["O", "1a", 0.0982, 0.1642, 0.1095], ["O", "1a", 0.1123, 0.9897, 0.4583], ["O", "1a", 0.1904, 0.8041, 0.1544], ["O", "1a", 0.2032, 0.8935, 0.7818], ["O", "1a", 0.2502, 0.5063, 0.0333], ["O", "1a", 0.2794, 0.5882, 0.6887], ["O", "1a", 0.3298, 0.4332, 0.3643], ["O", "1a", 0.3787, 0.2137, 0.6912], ["O", "1a", 0.4371, 0.0641, 0.3713], ["O", "1a", 0.4749, 0.1511, 0.0073], ["O", "1a", 0.52, 0.7443, 0.285], ["O", "1a", 0.5157, 0.8382, 0.8952], ["O", "1a", 0.588, 0.6626, 0.6169], ["O", "1a", 0.6056, 0.4887, 0.9466], ["O", "1a", 0.6918, 0.3027, 0.6441], ["O", "1a", 0.6911, 0.4024, 0.2686], ["O", "1a", 0.742, 0.9841, 0.5552], ["O", "1a", 0.7774, 0.0793, 0.1919], ["O", "1a", 0.8303, 0.9384, 0.8685], ["O", "1a", 0.8809, 0.7072, 0.1903], ["O", "1a", 0.9333, 0.5636, 0.8676], ["O", "1a", 0.9698, 0.6586, 0.5079]], "relaxed_in": "r²SCAN", "starting_structure": "a calculated one from the Materials Project"}, "ground_state": {"method": "r²SCAN", "program": "dft", "energy_above_hull_meV_per_atom": 8, "magnetic_order": "none"}, "notes_on_the_results": {"notes": ["Every transition is moved up by 1.07 eV, which makes the least direct gap 4.85 eV, as in HSE06. The band gap in HSE06 is 4.80 eV, and without phonons nothing is absorbed between the two.", "The transition across r²SCAN's least direct gap, at Γ, is weak: its Kane energy 2|p|²/m is 0.11 eV, as a mean over polarisations. The first transition at that point whose mean Kane energy is 1 eV or more lies 1.70 eV higher.", "The polarisations' onsets lie close together: their spread, from where one reaches 1 per μm to where all do, is 0.05 eV.", "Up to 12 eV, the mean ε₂, smoothed, has a peak of 7.2 at 9.8 eV."]}, "run_times": {"this_property": ["HSE06 single point with band energies (38 atoms, 12 k-points, bands at 8 k-points): 99 s on 16 vCPUs (Intel Xeon).", "r²SCAN single point with independent-particle optics, 2 runs (38 atoms, 36 k-points): 34 s (1 k-point for the optics, 131 empty bands) and 15 min (170 empty bands) on 16 vCPUs (AMD EPYC).", "Together these used 4.7 vCPU-hours."]}}